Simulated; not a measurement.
{"about": "The threshold displacement energy is the least kinetic energy that one atom of a crystal has to be given for a defect to be left behind. It decides which ions and electrons damage the crystal in plasma etching, ion implantation and electron microscopy, and it depends strongly on the direction of the kick. This record gathers one atom's thresholds in all the directions that were calculated, each of which has a record of its own. Simulators of implantation and radiation damage take the mean over directions. The damage may be among any of the crystal's elements, and not only the struck one.", "case": "N, bonded to 3 B, in BN (hexagonal BN structure)", "method": "Born–Oppenheimer molecular dynamics in r²SCAN, in VASP (plane waves to 400 eV, the PAW files B_GW, N_GW_new, the Γ point alone, no spin, and Gaussian smearing of 0.1 eV), in a cell of 192 atoms at the lattice constants of r²SCAN+rVV10. One atom of the relaxed crystal is given the kick, and our own velocity Verlet integrator moves the atoms on VASP's forces. Friction on the half of the atoms that lie farthest from the kick stands in for the rest of the crystal. A trajectory ends once every atom is back on a site of its own element, though not necessarily its first one, or once the damage has stopped changing. What is left is then relaxed, and counts as damage if an atom is still out of place and the cell lies over 0.5 eV above the perfect one. The kick is raised in strides of 20%, or more while no atom gets far, and the first stride that leaves damage is halved. Where an atom first went over 1.8 bonds and came back, at under two thirds of the threshold, the kicks 9.5% on either side are tried too. This is the bulk crystal, in which the next layer stops an atom that would leave a monolayer.", "limits": "The nuclei are classical and start at rest, with no thermal or zero-point motion, which would blur the threshold. The electrons stay in their lowest state without spin, so excited states and doping play no part. The cell as a whole is neutral, though a vacancy and an interstitial in it can take opposite charges. Damage counts as lasting if it's still there at the end, however small the barrier to its healing, so much of it may not survive at room temperature. A stronger kick doesn't always leave more damage, and a narrow window of damage can be missed between the kicks that were tried, or below them.", "tests_of_the_method": "The cell's size, the friction and the rules for ending a trajectory were tested without DFT, on 180 thresholds in eight classical models of Si, diamond, SiC, GaN, CdTe, quartz and MgO, against longer runs in cells of about 4,000 atoms with no friction, and with the damage relaxed in both. Of the thresholds for any damage, 60% were the same and 86% within 20%, but 8% differed by over a factor of 1.5, and those for a vacancy and an interstitial did about as well. In the same models a search in steps of 9.5% found a lower window of damage in a tenth of the cases, a median 30% lower. The PAW files' errors at short range are from two free atoms' energy in r²SCAN, in VASP at 400 eV, less that with all electrons, in PySCF. Of 24 relaxed vacancy–interstitial pairs that were drawn at random (in Al2O3, AlN, GaAs, Ge, MgO, Si3N4, SiC, SiGe, SiO2), and run for 0.5 ps at about 250 K, 24 lasted. ", "lab_check": "In crystals of this sort these thresholds haven't been checked against measurements. In oxides, the same method's least thresholds for O came out 60% and 72% under two measured ones.", "crystal_in_r²SCAN": {"name": "BN (hexagonal BN structure)", "axes_in_which_directions_are_indexed_Å": {"a": [2.498, 0.0, 0.0], "b": [-1.249, 2.164, 0.0], "c": [0.0, 0.0, 6.498]}, "volume_per_atom_Å³": 8.78, "masses_Da": {"B": 10.81, "N": 14.01}, "shortest_distance_between_the_supercell's_images_Å": 13.0, "the_struck_atom's_bonds_Å": {"B": [1.44, 1.44, 1.44]}, "note": "The cell, and so its axes and volume, are r²SCAN+rVV10's.", "the_struck_atom's_Bader_charge": -2.21, "mean_Bader_charges": {"B": 2.21, "N": -2.22}}, "threshold_in_r²SCAN_for_any_lasting_damage": {"least_found": {"eV": 23.7, "direction": "random direction 1, along [1 −0.55 −0.45 −0.43], 45° from pointing at a bonded neighbour"}, "mean_over_random_directions": {"eV": 25.7, "standard_error_eV": 1.3, "standard_error_as_percent": 5, "directions": 6}}, "threshold_in_r²SCAN_for_a_vacancy_and_an_interstitial": {"least_found": {"eV": 23.7, "direction": "random direction 1, along [1 −0.55 −0.45 −0.43], 45° from pointing at a bonded neighbour"}, "mean_over_random_directions": {"eV": 25.7, "standard_error_eV": 1.3, "standard_error_as_percent": 5, "directions": 6}}, "by_direction_in_r²SCAN": [{"direction": "about 3° off [0 0 0 1], 88° from pointing at a bonded neighbour", "unit_vector": [-0.05, 0.016, 0.999], "for_any_lasting_damage_eV": 31.1, "for_a_vacancy_and_an_interstitial_eV": 31.1}, {"direction": "about 3° off [1 1 −2 0], 33° from pointing at a bonded neighbour", "unit_vector": [0.541, 0.841, 0.021], "for_any_lasting_damage_eV": 31.1, "for_a_vacancy_and_an_interstitial_eV": 31.1}, {"direction": "about 3° off [1 0 −1 0], 57° from pointing at a bonded neighbour", "unit_vector": [0.887, 0.46, 0.027], "for_any_lasting_damage_eV": 31.1, "for_a_vacancy_and_an_interstitial_eV": 31.1}, {"direction": "about 3° off [−1 0 1 0], 3° from pointing at a bonded neighbour", "unit_vector": [-0.862, -0.504, 0.052], "for_any_lasting_damage_eV": 84.8, "for_a_vacancy_and_an_interstitial_eV": 84.8}, {"direction": "random direction 1, along [1 −0.55 −0.45 −0.43], 45° from pointing at a bonded neighbour", "unit_vector": [0.8, -0.043, -0.599], "for_any_lasting_damage_eV": 23.7, "for_a_vacancy_and_an_interstitial_eV": 23.7}, {"direction": "random direction 2, along [0.76 −1 0.24 −0.22], 24° from pointing at a bonded neighbour", "unit_vector": [0.681, -0.645, -0.346], "for_any_lasting_damage_eV": 31.1, "for_a_vacancy_and_an_interstitial_eV": 31.1}, {"direction": "random direction 3, along [−0.1 −0.52 0.62 1], 77° from pointing at a bonded neighbour", "unit_vector": [-0.053, -0.357, 0.933], "for_any_lasting_damage_eV": 23.7, "for_a_vacancy_and_an_interstitial_eV": 23.7}, {"direction": "random direction 4, along [1 −0.27 −0.73 −0.74], 64° from pointing at a bonded neighbour", "unit_vector": [0.605, 0.16, -0.78], "for_any_lasting_damage_eV": 28.4, "for_a_vacancy_and_an_interstitial_eV": 28.4}, {"direction": "random direction 5, along [0 −1 1 0.32], 63° from pointing at a bonded neighbour", "unit_vector": [-0.003, -0.902, 0.431], "for_any_lasting_damage_eV": 23.7, "for_a_vacancy_and_an_interstitial_eV": 23.7}, {"direction": "random direction 6, along [0.16 −1 0.84 0.47], 60° from pointing at a bonded neighbour", "unit_vector": [0.121, -0.788, 0.604], "for_any_lasting_damage_eV": 23.7, "for_a_vacancy_and_an_interstitial_eV": 23.7}], "structures": {"about": "Lengths are in Å, positions are Cartesian, and atoms are counted from 0.", "primitive_cell": {"symbols": ["B", "B", "N", "N"], "cell": [[2.4985, 0.0, 0.0], [-1.2492, 2.1637, 0.0], [0.0, 0.0, 6.4979]], "positions": [[0.0, 1.4425, 1.6245], [1.2492, 0.7212, 4.8734], [0.0, 1.4425, 4.8734], [1.2492, 0.7212, 1.6245]]}, "struck_atom_of_the_primitive_cell": 2, "supercell_in_primitive_vectors": [[0, 0, 2], [5, 4, 1], [-1, 4, 1]], "struck_atom_of_the_supercell": {"number": 2, "starts_at": [0.0, 1.442, 4.873]}}, "run_times": ["a leg of a r²SCAN trajectory in VASP, 86 runs (192 atoms): 404 to 3,785 s each on 32 vCPUs (AMD EPYC, Intel Xeon).", "r²SCAN relaxation after a trajectory, in VASP, 14 runs (192 atoms): 398 to 1,394 s each on 32 vCPUs (AMD EPYC, Intel Xeon)."]}